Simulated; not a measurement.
{"formula": "SrGeTeO6", "space_group": "P312", "property": "Seebeck coefficient against doping and temperature", "of": {"carriers": "holes"}, "method": {"name": "Boltzmann equation at a constant relaxation time, on HSE06's bands with spin–orbit coupling, as our own script fitted them to its levels and r²SCAN's", "program": "The DFT code and BoltzTraP2 26.3.1"}, "notes": ["BoltzTraP2 interpolated the bands from 76 k-points that symmetry leaves distinct, and misses further points near the edges by about 2 meV.", "Each mass is that of one parabolic band with as many holes and the same conductivity or Seebeck coefficient.", "The values without an axis are for grains of all orientations side by side.", "While one sign of carrier conducts, the coefficient depends on how the relaxation time changes with energy, and not on its length. The second set of values has scattering in proportion to the density of states, which in doped crystals missed measurements by more, nearly always falling short, and sometimes had the wrong sign.", "Doping only moves the Fermi level in the static crystal's bands, which is crude at 10²¹ per cm³. Phonon drag and polarons are left out, and whether the crystal can be so doped or so heated isn't calculated.", "The remaining notes are on the crystal's structure and ground state.", "The gap in r²SCAN is typically 20 to 30% too narrow, by our tests."], "caution": "Some of these results are doubtful; see the notes after them.", "values": {"net_doping_per_cm3": [1e+18, 1e+19, 1e+20, 1e+21], "seebeck_coefficient_microvolt_per_K": {"300 K": [822, 623, 425, 227], "600 K": [881, 683, 485, 287], "900 K": [918, 720, 522, 324]}, "seebeck_coefficient_with_scattering_by_density_of_states_microvolt_per_K": {"300 K": [795, 597, 399, 203], "600 K": [869, 671, 472, 276], "900 K": [925, 727, 529, 332]}, "seebeck_coefficient_by_axis_microvolt_per_K": {"a": {"300 K": [816, 618, 419, 223], "600 K": [887, 689, 490, 293], "900 K": [927, 729, 530, 333]}, "c": {"300 K": [831, 633, 434, 234], "600 K": [872, 674, 475, 276], "900 K": [902, 704, 505, 307]}}, "conductivity_over_relaxation_time_1e18_per_ohm_m_s": {"300 K": [0.0039, 0.039, 0.38, 3.7], "600 K": [0.0026, 0.026, 0.26, 2.5], "900 K": [0.002, 0.02, 0.2, 2.0]}, "conductivity_over_relaxation_time_by_axis_1e18_per_ohm_m_s": {"a": {"300 K": [0.0037, 0.037, 0.37, 3.4], "600 K": [0.0025, 0.025, 0.24, 2.4], "900 K": [0.002, 0.02, 0.2, 1.9]}, "c": {"300 K": [0.0043, 0.043, 0.42, 4.1], "600 K": [0.0028, 0.028, 0.28, 2.7], "900 K": [0.0021, 0.021, 0.21, 2.0]}}, "fermi_level_below_the_valence_band_top_eV": {"300 K": [-0.2, -0.14, -0.08, -0.02], "600 K": [-0.44, -0.33, -0.21, -0.08], "900 K": [-0.71, -0.53, -0.35, -0.17]}, "conductivity_mass_in_electron_masses": {"300 K": [7.3, 7.3, 7.3, 7.7], "600 K": [11, 11, 11, 11], "900 K": [14, 14, 14, 14]}, "seebeck_mass_in_electron_masses": {"300 K": [13, 13, 13, 12], "600 K": [10, 10, 10, 9.9], "900 K": [8.9, 9.0, 8.9, 8.8]}, "highest_power_factor_over_relaxation_time_1e10_W_per_m_K2_s": {"300 K": 19, "600 K": 20, "900 K": 20}, "doping_at_that_power_factor_per_cm3": {"300 K": 1e+21, "600 K": 1e+21, "900 K": 1e+21}, "seebeck_coefficient_at_that_power_factor_microvolt_per_K": {"300 K": 227, "600 K": 287, "900 K": 324}, "gap_of_these_bands_eV": 5.13}, "structure": {"cell": {"a": 5.079, "c": 5.442}, "sites": [["Sr", "1a", 0, 0, 0], ["Ge", "1d", "1/3", "2/3", 0.5], ["Te", "1f", "2/3", "1/3", 0.5], ["O", "6l", 0.004, 0.3823, 0.6977]], "relaxed_in": "r²SCAN", "starting_structure": "a measured one from the Crystallography Open Database"}, "ground_state": {"method": "r²SCAN", "program": "dft", "energy_above_hull_meV_per_atom": 0, "magnetic_order": "none"}, "notes_on_the_results": {"notes": ["The holes are so heavy that they may hop rather than move in bands, which the calculation assumes.", "The bands are r²SCAN's, corrected by a fit to HSE06's own levels at 43 k-points. Near the edges the fit misses a point that is left out of it by about 6 meV, on average.", "The bands have a gap of 5.13 eV, against a gap of 4.01 eV in r²SCAN with spin–orbit coupling.", "Within 0.3 eV of their top, the valence bands have maxima at a point near k = (0.32, −0.15, 0.07) (one valley), at a point near k = (0.13, 0.13, 0.08) (6 valleys, 0.09 eV lower), at a point near k = (0.54, −0.07, 0.26) (6 valleys, with one spin, 0.13 eV lower), at a point near k = (0.56, −0.12, 0.36) (6 valleys, with one spin, 0.13 eV lower) and further off at other points. Here k is in the reciprocal axes of the conventional cell. Valleys with a barrier of under 15 meV between them count as one. Where the coupling parts the spins, a valley that is named for a point may lie beside it.", "The highest power factor is sought among the dopings of 10¹⁷ to 10²¹ per cm³ that give the coefficient the carriers' own sign, and leave the Fermi level within 0.5 eV of the gap. At 300, 600 and 900 K it is still rising at one of those limits."], "on_the_method": {"known_error": "In our only tests with gaps over 1 eV in r²SCAN, on three oxides and TiCoSb, whose gaps reach 2.2 eV, it fell short of all 14 measured coefficients, typically by a third."}}, "run_times": {"this_property": ["r²SCAN+SOC single point with band energies, 2 runs (9 atoms, 81 k-points, bands at 55 k-points): 15 to 16 s each on 16 vCPUs (AMD EPYC).", "r²SCAN+SOC single point with band energies, 3 runs (9 atoms, 81 k-points): from 18 s (bands at 8 k-points) to 25 s (bands at 6 k-points) on 4 vCPUs (AMD EPYC), summing to 64 s.", "Gaussian-process model of a hybrid's correction to the bands, 3 runs: 1 to 2 s each on 4 vCPUs (Intel Xeon), summing to 4 s.", "HSE06+SOC single point with band energies, 2 runs (9 atoms, 4×4×4 k-mesh, light settings): 92 s (bands at 12 k-points) and 3.5 min (bands at 18 k-points) on 16 vCPUs (AMD EPYC).", "BoltzTraP2, band interpolation and Boltzmann transport (9 atoms, 20 bands, 76 irreducible k-points): 13 s on 4 vCPUs (Intel Xeon).", "BoltzTraP2, band interpolation and search for valleys (9 atoms, 20 bands, 76 irreducible k-points): 4 s on 4 vCPUs (Intel Xeon).", "Together these used 94 vCPU-minutes."]}}